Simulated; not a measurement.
{"formula": "Sc3Pd4Ga2", "space_group": "C2/m", "property": "electric field gradients and quadrupole couplings", "method": {"name": "r²SCAN", "program": "our DFT code", "known_error": "In our tests on 74 crystals, 83 quadrupole couplings of various elements lay typically 10% from the measured ones, and within 25% four times in five, though small ones can be far off."}, "notes": ["The gradients are for atoms at rest. Vzz is the tensor's principal value of largest size. A coupling is the size of eQVzz/h, for the isotope's tabulated quadrupole moment Q (Stone, IAEA, INDC(NDS)-0833, 2021). A site's number counts its element's sites in the structure's order."], "caution": "Some of these results are doubtful; see the notes after them.", "structure": {"cell": {"a": 8.632, "b": 4.306, "c": 8.475, "beta": 92.33}, "sites": [["Sc", "2a", 0, 0, 0], ["Sc", "4i", 0.3652, 0, 0.5996], ["Pd", "4i", 0.0708, 0, 0.6442], ["Pd", "4i", 0.3048, 0, 0.9049], ["Ga", "4i", 0.3392, 0, 0.2076]], "relaxed_in": "r²SCAN", "starting_structure": "a calculated one from the Alexandria database"}, "values": {"sites": {"Sc1": {"Vzz_1e21_V_per_m2": 3.42, "asymmetry": 0.66, "isotope": "45Sc", "quadrupole_coupling_size_MHz": 18.2, "highest_NQR_line_MHz": 3.72}, "Sc2": {"Vzz_1e21_V_per_m2": -0.9, "asymmetry": 0.49, "isotope": "45Sc", "quadrupole_coupling_size_MHz": 4.81, "highest_NQR_line_MHz": 1.01}, "Pd1": {"Vzz_1e21_V_per_m2": 18.2, "asymmetry": 0.31, "isotope": "105Pd", "quadrupole_coupling_size_MHz": 290, "highest_NQR_line_MHz": 85.5}, "Pd2": {"Vzz_1e21_V_per_m2": 5.73, "asymmetry": 0.13, "isotope": "105Pd", "quadrupole_coupling_size_MHz": 91.4, "highest_NQR_line_MHz": 27.3}, "Ga": {"Vzz_1e21_V_per_m2": 9.42, "asymmetry": 0.07, "Vzz_axis": "at 71° to its shortest bond (to Pd)", "isotope": "69Ga", "quadrupole_coupling_size_MHz": 39.0, "highest_NQR_line_MHz": 19.5}}}, "ground_state": {"method": "r²SCAN", "program": "our DFT code", "energy_above_hull_meV_per_atom": 85, "magnetic_order": "none"}, "notes_on_the_results": {"notes": ["By Löwdin's projections, Ga's p orbital along the axis of Vzz holds 0.81 electrons, and the two across it 0.94 each on average. These counts move charge from anions to cations, so they compare only between sites with like neighbours, and to about 0.03 electron. In our tests an imbalance of under 0.2 electron followed the gradient poorly.", "The gradient at Pd1 and Pd2 is what is left of large parts that cancel. In our repeats of gradients over 0.3 × 10²¹ V/m² that passed our other checks, our DFT code's and VASP's sizes differed by over a quarter at 3 of 36 sites of Pd and 12 of 55 of Pt.", "At Sc1, Sc2, Pd1 and Pd2, a coarser mesh of k-points may change the gradient by up to a quarter, or by 0.04 × 10²¹ V/m² where it is small."]}, "run_times": {"this_property": ["Our DFT code, r²SCAN single point with electric field gradients, 2 runs (9 atoms): 21 s (1,296 k-points) and 44 s (2,560 k-points) on 16 vCPUs (AMD EPYC).", "Our DFT code, r²SCAN single point (9 atoms, 576 k-points): 16 s on 16 vCPUs (AMD EPYC).", "Together these used 22 vCPU-minutes."]}}